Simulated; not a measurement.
{"formula": "AgHgSI", "space_group": "Pmma", "property": "band gap", "method": {"name": "HSE06, without phonons or spin–orbit coupling, but for the values that name the coupling", "program": "dft", "known_error": "In our tests on 80 compounds of Cu or Ag, HSE06 missed the measured gap by 0.35 eV on average, and was usually too narrow."}, "notes": ["HSE06's band edges were sought on its k-mesh, at points where the ground state's bands lie at or near their edges, and where its own levels pointed to a narrower gap. So a place that symmetry doesn't fix is usually taken from those bands, and is only rough.", "The change that spin–orbit coupling makes to the gap is from HSE06 made self-consistent with it.", "Coordinates of k are in the reciprocal axes of the conventional cell."], "values": {"band_gap_eV": 2.34, "gap_type": "indirect", "valence_top_at": "near k = (0.36, 0.12, 0.01)", "conduction_bottom_at": "Γ", "least_direct_gap_eV": 2.44, "least_direct_gap_at": "Γ", "band_gap_with_spin_orbit_eV": 2.27, "least_direct_gap_with_spin_orbit_eV": 2.31}, "structure": {"cell": {"a": 9.77, "b": 4.659, "c": 10.083}, "sites": [["Ag", "4i", 0.0841, 0, 0.2859], ["Hg", "2b", 0, 0.5, 0], ["Hg", "2f", 0.25, 0.5, 0.7357], ["S", "4j", 0.006, 0.5, 0.7617], ["I", "2e", 0.25, 0, 0.0219], ["I", "2e", 0.25, 0, 0.5149]], "relaxed_in": "r²SCAN+rVV10", "starting_structure": "a measured one from the Crystallography Open Database"}, "ground_state": {"method": "r²SCAN+rVV10", "program": "dft", "energy_above_hull_meV_per_atom": 0, "band_gap_eV": 1.66, "band_gap_with_spin_orbit_eV": 1.62, "magnetic_order": "none"}, "notes_on_the_results": {"notes": ["At their nearest, the two edges' k-points lie 0.28 Å⁻¹ apart."]}, "run_times": {"this_property": ["HSE06 single point with band energies (16 atoms, 45 k-points, bands at 9 k-points): 46 s on 32 vCPUs (AMD EPYC).", "HSE06 single point with band energies (16 atoms, 8 k-points, bands at 1 k-point): 25 s on 16 vCPUs (AMD EPYC).", "HSE06+SOC single point with band energies (16 atoms, 8 k-points, bands at 1 k-point): 1.7 min on 32 vCPUs (AMD EPYC).", "Together these used 86 vCPU-minutes."]}}